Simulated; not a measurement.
{"material": "amorphous Si₆₇H₃₃ at 2.074 g/cm³", "nominal_atomic_percent": {"H": 33.0, "Si": 67.0}, "how_its_cells_were_made": "Learned potentials (NEPs) cooled 6 melts of about 129 atoms (starting temperature 1900 to 2200 K) at 4.5 to 290 K/ps, at the stated density. Of several coolings of each, the amorphous one of lowest energy was annealed by the learned potential PET-MAD. The amorphous ones were 6 from NEP89. VASP, in r²SCAN+rVV10 without spin, then relaxed each glass's atoms at 0 K. Springs hindered gas molecules from forming while it was hot. The density is an input. So fast a quench leaves far more dangling bonds than a real film has, and the composition may really crystallise or unmix.", "cell": "Number 1 of 6. One cell's values scatter about the glass's.", "atoms_in_the_cell": {"H": 42, "Si": 86}, "structure": {"method": "A learned potential's quench, last relaxed in r²SCAN+rVV10 by our DFT code.", "cubic_cell_side_angstrom": 12.531, "positions_angstrom": {"H": [[4.09, 7.36, 5.51], [1.76, 4.27, 8.4], [3.42, 11.02, 8.21], [2.31, 7.25, 8.54], [12.49, 2.38, 5.96], [11.21, 4.85, 8.66], [6.63, 5.57, 8.41], [5.06, 0.42, 6.79], [8.65, 8.31, 8.48], [0.54, 5.93, 9.19], [6.16, 3.6, 9.61], [11.6, 6.9, 3.06], [8.25, 6.1, 9.59], [11.39, 11.03, 8.24], [9.54, 3.37, 4.29], [0.58, 7.16, 5.47], [5.09, 7.81, 10.95], [0.56, 5.63, 1.19], [2.83, 5.57, 6.69], [8.95, 7.0, 7.27], [10.33, 6.62, 8.75], [3.0, 1.53, 8.11], [7.97, 8.23, 10.68], [5.01, 12.31, 4.85], [4.0, 1.5, 4.66], [10.78, 8.68, 7.57], [12.29, 7.85, 9.19], [2.67, 12.21, 9.43], [11.95, 8.9, 5.62], [6.18, 9.75, 9.85], [0.36, 0.1, 9.0], [4.46, 4.53, 8.15], [1.41, 10.09, 4.86], [6.44, 7.97, 8.55], [4.6, 6.57, 9.22], [3.65, 3.43, 6.13], [3.96, 8.91, 7.23], [0.27, 9.67, 8.59], [2.17, 7.08, 4.23], [2.23, 1.8, 6.05], [3.85, 10.11, 10.6], [3.99, 8.62, 9.53]], "Si": [[6.35, 10.19, 0.08], [1.33, 2.92, 5.64], [10.91, 0.52, 4.14], [8.8, 5.76, 6.47], [5.6, 1.67, 12.45], [10.21, 9.53, 10.89], [4.8, 4.21, 5.62], [9.24, 10.07, 1.94], [7.89, 2.03, 0.2], [11.42, 9.83, 2.69], [8.02, 8.13, 2.27], [6.04, 8.07, 0.98], [7.08, 6.34, 5.05], [0.99, 9.68, 9.89], [4.69, 3.85, 9.46], [0.83, 0.4, 3.71], [7.85, 6.76, 10.85], [3.29, 3.3, 2.34], [7.46, 8.53, 4.47], [8.64, 10.56, 12.29], [3.78, 3.19, 0.11], [11.89, 3.74, 2.21], [4.11, 5.07, 11.39], [1.61, 4.79, 7.01], [9.37, 5.93, 12.35], [8.45, 3.71, 7.49], [11.37, 2.94, 0.06], [5.71, 6.72, 8.28], [10.23, 2.52, 3.26], [5.51, 9.63, 3.88], [12.27, 9.25, 11.85], [6.93, 0.14, 9.0], [4.48, 4.97, 3.34], [5.05, 6.42, 6.14], [5.17, 0.54, 10.44], [8.94, 9.92, 5.65], [10.17, 0.59, 6.39], [6.76, 2.93, 6.07], [2.64, 8.07, 9.74], [4.69, 1.84, 3.39], [0.63, 8.91, 1.41], [12.27, 12.05, 6.0], [11.43, 0.61, 0.22], [11.24, 10.07, 5.04], [1.56, 6.76, 1.2], [8.34, 1.58, 2.39], [8.52, 9.66, 7.89], [8.17, 11.92, 3.06], [0.32, 5.78, 10.64], [3.54, 1.86, 9.46], [8.19, 12.14, 5.43], [1.15, 0.31, 12.02], [5.72, 6.69, 11.7], [10.11, 10.97, 8.99], [6.45, 10.45, 8.55], [2.33, 6.56, 11.5], [3.01, 6.73, 3.04], [11.4, 3.37, 8.8], [4.76, 0.33, 1.68], [9.27, 3.64, 11.79], [10.52, 2.92, 6.64], [1.3, 11.94, 9.93], [4.23, 8.53, 2.36], [11.75, 12.07, 2.25], [0.19, 3.48, 10.77], [12.46, 6.27, 6.47], [11.13, 7.24, 11.41], [1.24, 2.76, 3.3], [11.38, 7.45, 8.13], [10.78, 5.04, 5.46], [9.14, 0.52, 9.59], [6.51, 0.75, 6.8], [9.23, 0.24, 11.88], [4.42, 10.32, 7.36], [2.55, 10.09, 1.97], [9.28, 2.89, 9.54], [8.79, 5.97, 2.07], [2.98, 11.84, 0.57], [4.5, 11.1, 11.47], [10.86, 5.6, 3.19], [6.87, 2.72, 3.75], [2.11, 2.28, 11.25], [2.24, 11.07, 4.08], [6.85, 5.0, 3.11], [4.3, 11.06, 5.17], [6.17, 11.14, 2.22]]}}, "density": {"method": "It's an input.", "g_per_cm3": 2.07}, "pressure": {"method": "The static pressure at that density, in r²SCAN+rVV10 by our DFT code.", "known_error": "It was within 1.5 GPa of VASP's in 19 films. It depends on the quench, and isn't a prediction of a deposited film's stress.", "gpa": 3.9}, "thermal_conductivity": {"method": "Calculated by the harmonic theory of Allen and Feldman, in r²SCAN+rVV10 without spin, by our plane-wave PAW DFT code. That relaxed the cell's atoms again at its volume, to 0.003 eV/Å, and found its force constants by perturbation theory, at 500 eV and the k-point (¼, ¼, ¼). They were interpolated to 4×4×4 wavevectors, with the long-ranged forces of the Born charges. A mode's diffusivity sums its couplings to the others by the heat flux, and we gave that sum's delta function a Gaussian's standard deviation of 1.2 meV, which is four spacings of the lower half of the modes. The modes have Bose–Einstein statistics, and the structure is frozen at every temperature. Anharmonicity, the long free paths of sound waves, any electrons' heat and a film's interfaces are left out.", "known_error": "It failed its check, and can read far too low. For 17 films of silicon nitride, silicon and carbon at room temperature, it gave a median 0.7 of the measured value, and 0.4 to 1.0 for eight in ten. It told them apart no better than one constant does. Hydrogenated silicon came out at a third of the measured value, and a bulk diamond-like carbon at under a tenth. Three carbon films read 0.8 to 1.5 at room temperature, and 0.4 to 0.9 at 100 K.", "at_300_k_w_per_m_k": 0.544, "along_x_y_and_z_at_300_k_w_per_m_k": [0.596, 0.548, 0.487], "by_temperature_w_per_m_k": {"100 K": 0.337, "150 K": 0.429, "200 K": 0.485, "250 K": 0.52, "300 K": 0.544, "400 K": 0.571, "500 K": 0.585, "600 K": 0.594}}, "dielectric_response": {"method": "Perturbation theory in r²SCAN+rVV10 by our DFT code, on a shifted 2×2×2 mesh, with the ions' part from the harmonic modes at Γ. One soft mode can dominate that part in a cell.", "known_error": "These weren't checked against measurements, and defect levels in a quenched cell's gap can inflate them. In 16 cells the electronic constant was a median 7% above that of a method in VASP, and the static one 11%.", "electronic_dielectric_constant": 11.0, "static_dielectric_constant": 12.2, "mean_born_charges_e": {"H": -0.59, "Si": 0.29}}, "run_times": ["r²SCAN+rVV10 relaxation, perturbation theory with a field and Allen–Feldman sums in our DFT code (128 atoms): 1,766 s on 16 vCPUs (AMD EPYC)."]}